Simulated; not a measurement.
{"formula": "ScRuCu2", "space_group": "P4/mmm", "property": "optical response and colour of a metal", "method": {"name": "r²SCAN", "program": "dft", "known_error": "In our tests on 21 metals, its reflectance near 633 nm missed the measured one by 4 percentage points in the median, but by 19 to 28 in copper, TiN and AuAl₂, and in an earlier test by 38 in VN."}, "notes": ["The spectrum is that of independent particles, without local fields or spin–orbit coupling. The free electrons' damping isn't calculated, but taken as 0.1 eV. The transitions between bands are smeared by 0.1 eV, and their lifetimes, which would smooth peaks and dips, are left out.", "A reflectance is a flat surface's at normal incidence, and the colour is that of its mirror reflection in daylight. They and ε are means over polarisations. The film is free-standing and has that mean ε, and the sunlight is AM1.5G. The sphere is far smaller than the wavelength, and a value for a range is a mean over photon energy. The dip is the lowest clear local minimum from 390 to 750 nm, and its place is only rough.", "r²SCAN puts the filled d bands of Cu too high, so any transitions from them begin too low, in a true metal by some tenths of an eV. These are the figures of the magnetic order that is given, and can change much with that order. The plasma energy and colour can be far off if the moments are false.", "The lowest plasmon is taken as the first energy at which ε₁ rises through zero with an ε₂ under 2, or under 5 if that zero is sharp. The strongest peak of energy loss can lie far higher. Over 8 eV ε₁ often grazes zero, so the plasmon can be many eV wide, and another zero could have counted. Its energy hasn't been tested against measurement.", "The remaining notes are on the crystal's structure and ground state.", "r²SCAN can give a metal moments that are too large, or that the real one lacks, and can choose the wrong order."], "caution": "The crystal's structure or ground state is in some doubt; see the notes after the results.", "values": {"unscreened_plasma_energy_of_free_electrons_eV": 3.88, "polarisation_of_plasmon_and_onset": "none, as they are those of the mean ε", "lowest_plasmon_eV": 13.53, "interband_onset_eV": null, "reflectance_percent": {"450 nm": 59, "550 nm": 62, "633 nm": 59, "650 nm": 59}, "permittivity_at_633_nm": {"ε1": 2.7, "ε2": 32}, "dip_in_reflectance": {"wavelength_nm": 400, "reflectance_percent": 57}, "interband_ε2": {"0.5 eV": 13, "0.75 eV": 24, "1 eV": 29, "1.25 eV": 39, "1.5 eV": 39, "2 eV": 32, "3 eV": 18, "5 eV": 8.7}, "colour_CIELAB": {"L*": 82, "a*": -1, "b*": 2, "C*": 2}, "sunlight_absorbed_by_an_opaque_piece_percent": 41, "daylight_through_a_10_nm_film_percent": 15, "width_of_hyperbolic_range_eV": 0.0, "absorption_of_a_small_sphere_in_water_um2_per_um3": {"400 to 700 nm": 11, "700 to 1350 nm": 3.2}, "mean_interband_ε2_from_800_to_2500_nm": 30}, "structure": {"cell": {"a": 3.754, "c": 3.966}, "sites": [["Sc", "1a", 0, 0, 0], ["Ru", "1c", 0.5, 0.5, 0], ["Cu", "2e", 0, 0.5, 0.5]], "relaxed_in": "r²SCAN", "starting_structure": "a calculated one from the Alexandria database"}, "ground_state": {"method": "r²SCAN", "program": "dft", "energy_above_hull_meV_per_atom": 89, "magnetic_order": "ferromagnetic"}, "notes_on_the_results": {"notes": ["The mean ε₁ first rises through zero at 0.57 eV, but with an ε₂ of 22 that is too damped to count as a plasmon. The lowest zero that is sharp, or has little loss, is the plasmon at 13.53 eV.", "Up to 8 eV, the mean ε₂ of the transitions between bands has a local peak of 40 at 1.4 eV. It is already over 1 at 0.3 eV, the lowest energy that is looked at, so no onset is given. A clear window, in which it stays under 1 just above the plasmon, is looked for only where the plasmon lies under 5 eV.", "At 633 nm, by axis, ε is −0.68 + 38i across c and 9.5 + 21i along c. Depending on the polarisation, it reflects 64% across c and 49% along c, a contrast of 14 points by the unrounded values.", "The absorption of a small sphere of it in water has no strong, clear peak between 0.5 and 5 eV, but rises to 61 μm² per μm³ by 5 eV. The sphere's plasmon needs ε₁ near −3.5 and a small ε₂.", "From 1.94 eV to 2.44 eV, ε₁ is negative for one polarisation and positive for another, and that is the widest of several such stretches. But to count as hyperbolic it has to be larger in size than ε₂ in both, and no such range is 0.05 eV wide. Within that stretch it comes nearest at 2.24 eV, where ε is −9.3 + 26i across c and 14 + 29i along c.", "The remaining notes are on the crystal's structure and ground state.", "The ground state leaves out spin–orbit coupling, which is strong on Ru, and can change or remove the moments, and with them the order and any gap."]}, "run_times": {"this_property": ["r²SCAN single point with independent-particle optics (4 atoms, 4,608 k-points, 2,304-point k-mesh for the optics, 64 bands, k·p interpolation between the k-points, spin-polarised): 2.7 min on 4 vCPUs (Intel Xeon)."]}}